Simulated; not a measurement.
{"material": "amorphous SiO₂/largely crystalline HfO₂ with an oxide layer of 50% Gd and 50% Ti", "family": "dipole layers between amorphous silica and largely crystalline hafnia", "design": {"dopant": "Gd", "codopant": "Ti", "share": 50}, "added_cations_1e14_per_cm2": {"Gd": 3.63, "Ti": 3.63}, "method": "Learned potentials made this structure. NEP89 quenched the two films, and PET-MAD relaxed them, and then, with every mass set to 25 u, melted the middle of the stack at 5000 K, held it at 3200 K for 4.5 ps, cooled it to 1400 K in 9 ps and then to 100 K, and relaxed it. r²SCAN in VASP at 420 eV (PAW, Γ point, dipole correction) then relaxed it for up to 12 steps, towards 0.12 eV/Å. Atoms tagged 0 stayed where the potentials put them, and those tagged 2 moved as one body. A threshold shift is the vacuum step of a blank, which is the same stack with a layer of HfO₂, less this stack's. The learned potential is poor for open 4f shells, so it melted Y in place of Gd, and only the DFT relaxation tells the two apart. There Gd is trivalent, with its 4f electrons held in the core, so their levels are left out of the gap. Our DFT code has no PAW file of Eu, Gd or Yb with 4f in the core, so VASP calculated these cells. The undoped ones are our DFT code's.", "check_against_measurements": "This method missed its check: for six elements, differences between mean shifts were 0.32 V off, where 0.25 was allowed and predicting no change gives 0.44. That supports a large change's direction, and not its size. The other quantities are unchecked. Measured with Gd alone, in other stacks: about −0.35 V from a cap of unknown dose, though +0.11 V without the gate's silicon overlayer (Caraveo-Frescas et al., Applied Physics Letters, 2012). Measured with Ti alone, in other stacks: about +0.25 V for 1 nm of its oxide (Maeng et al., Applied Physics Letters 96, 082905, 2010).", "limits": "There is no silicon channel, gate metal or fixed charge, and the layer was put at the interface by hand. The potentials have no explicit long-range electrostatics. PET-MAD's energies favour large dipoles more than r²SCAN's do, so it probably exaggerates differences between layers. The slab's free faces can set its gap. The melt's height is fixed by an assumed volume for each oxide, which the added thickness mostly repeats.", "note": "This is one small glass. Its step scatters from glass to glass by 0.6 to 1.2 V, depending on the layer, so only the mean of many is a prediction. A state's shares are of its weight inside VASP's PAW spheres, and another division would give other shares.", "zero_of_the_shifts": "The blank only adds HfO₂ to HfO₂, which should shift nothing, yet its vacuum step lies 0.26 ± 0.05 V from that of the stack with no layer, for an unknown cause. So the zero of these shifts is unsure by about that much, and those from the blank were mostly more negative than the measured ones.", "threshold_shift_of_all_cells_V": {"mean": -0.309, "standard_error": 0.072, "cells": 126, "mean_from_the_stack_with_no_layer": -0.04}, "r2SCAN": {"vacuum_step_hafnia_less_silica_eV": -1.306, "slab_gap_eV": 2.98, "highest_filled_state_shares": {"O": 0.98, "Si": 0.01, "Hf": 0.0, "Gd": 0.01, "Ti": 0.0}, "lowest_empty_state_shares": {"O": 0.11, "Si": 0.0, "Hf": 0.03, "Gd": 0.01, "Ti": 0.84}, "threshold_shift_V": -0.122, "largest_force_left_eV_per_angstrom": 0.064, "dopants": {"Gd": {"effective_coordination_number": 5.62, "oxygen_bond_angstrom": 2.337, "share_of_its_oxygens_on_Si": 0.56, "share_of_its_oxygens_on_Hf": 0.33}, "Ti": {"effective_coordination_number": 4.44, "oxygen_bond_angstrom": 1.882, "share_of_its_oxygens_on_Si": 0.39, "share_of_its_oxygens_on_Hf": 0.44}}, "Si_O_Si_bridges": 42, "oxygens_on_one_Si": 12, "O_O_bonds": 0}, "structure_from_the_learned_potentials": {"cell_angstrom": [10.5, 10.5, 29.0], "elements": "O Si Si Si O O O Si O O O Si Si O Si O Si Si Si O Si O O Si O O O Si Si O O O O O Si O O Si O O Si O O O O Si O O Si O O O O Si O Si O O O Si Si O O Si O O O O O O O O O O O O O O O Hf O O O Hf O O O Hf O O Hf O Hf O O O O Hf O O O Hf O O Hf O O Hf Hf Hf O O O Hf O Hf O O O O O Hf Hf Hf Hf O O O Hf Hf O O Hf O O O Hf Hf Hf O Hf O O O O Gd O Ti Ti Gd Ti Gd O Gd O O O O O Ti O O O O O O", "tags": "0011110000011011100100011010011000111010011111001101010011111000110111101221211111121212122121112112222112212112212122121212211112221222112122211111111111111111111111", "positions_angstrom": [[3.377, 3.662, 6.073], [4.443, 4.417, 7.056], [7.25, 6.641, 9.195], [3.039, 0.546, 12.636], [6.985, 5.693, 10.494], [0.141, 6.858, 14.216], [4.053, 10.207, 8.521], [3.452, 9.07, 7.518], [10.32, 10.194, 5.886], [0.429, 7.787, 7.169], [9.6, 4.135, 7.384], [1.971, 9.534, 14.843], [4.55, 9.901, 10.08], [0.727, 4.237, 5.429], [4.506, 3.257, 12.899], [3.837, 0.33, 11.222], [9.965, 8.236, 13.633], [1.226, 7.245, 8.518], [0.24, 4.218, 8.503], [9.544, 5.923, 11.234], [5.361, 7.169, 7.001], [0.87, 9.965, 8.341], [9.397, 2.346, 5.395], [9.724, 7.461, 10.694], [0.759, 1.378, 10.145], [4.699, 8.564, 6.614], [7.372, 1.538, 11.264], [9.644, 3.925, 5.797], [10.428, 0.563, 9.016], [0.421, 9.456, 14.188], [8.979, 0.034, 9.778], [4.219, 6.012, 6.934], [7.773, 5.666, 8.028], [6.551, 6.678, 6.009], [0.858, 2.872, 10.805], [4.682, 3.531, 11.28], [10.24, 3.674, 9.907], [0.819, 9.331, 6.841], [3.679, 1.91, 13.244], [2.749, 7.837, 8.356], [1.814, 3.294, 6.275], [8.416, 7.688, 9.71], [1.464, 0.763, 12.604], [8.491, 8.439, 14.278], [6.048, 2.891, 13.339], [3.885, 7.065, 11.52], [6.019, 4.172, 6.664], [0.948, 5.666, 8.614], [7.547, 0.03, 10.658], [6.148, 10.212, 9.87], [9.992, 1.498, 7.763], [9.861, 8.36, 12.029], [1.41, 1.772, 5.865], [3.741, 4.241, 10.153], [2.364, 9.515, 6.39], [7.235, 5.285, 6.519], [4.118, 8.415, 10.614], [2.276, 3.622, 10.501], [0.582, 7.776, 9.906], [7.432, 2.483, 12.573], [8.044, 5.418, 11.719], [4.112, 3.984, 8.581], [5.928, 7.349, 8.529], [10.37, 1.303, 6.181], [5.193, 7.128, 12.517], [7.328, 1.601, 17.904], [1.483, 3.366, 7.873], [7.377, 9.424, 11.878], [2.228, 8.085, 15.518], [7.65, 6.397, 12.937], [3.79, 5.84, 10.441], [8.346, 4.826, 5.402], [1.805, 9.293, 19.253], [3.686, 5.385, 21.787], [0.185, 0.134, 21.784], [8.914, 1.466, 19.881], [7.185, 7.912, 21.597], [7.182, 4.386, 18.037], [8.966, 4.007, 19.897], [3.712, 8.272, 19.443], [5.447, 6.835, 19.897], [10.067, 3.809, 17.662], [5.6, 6.3, 16.208], [0.186, 3.911, 23.173], [5.428, 4.062, 19.763], [8.934, 2.617, 23.544], [7.316, 6.864, 18.141], [1.936, 1.248, 22.067], [5.483, 9.387, 19.645], [5.435, 7.87, 23.552], [3.686, 3.909, 23.17], [3.828, 9.607, 17.791], [5.438, 1.246, 22.067], [5.934, 8.388, 14.548], [9.156, 6.012, 16.262], [1.991, 1.505, 19.874], [3.684, 2.658, 21.583], [8.901, 0.258, 18.081], [7.171, 9.449, 17.702], [1.94, 5.057, 23.604], [3.686, 0.131, 21.781], [8.936, 6.503, 22.084], [1.935, 2.617, 23.537], [0.296, 3.545, 14.843], [2.201, 5.544, 18.2], [8.936, 10.314, 23.601], [0.187, 5.387, 21.791], [7.175, 8.281, 19.547], [0.185, 9.166, 23.179], [2.162, 0.361, 17.939], [1.995, 6.817, 19.943], [5.436, 2.616, 23.539], [0.178, 2.662, 21.586], [8.867, 5.448, 18.499], [5.436, 5.056, 23.602], [0.199, 8.045, 19.405], [0.177, 7.914, 21.598], [8.933, 7.871, 23.559], [1.799, 0.284, 15.864], [7.184, 2.66, 21.584], [0.272, 6.372, 18.184], [8.935, 1.25, 22.069], [7.155, 2.935, 19.5], [5.438, 6.498, 22.08], [7.187, 3.909, 23.172], [10.34, 8.552, 17.238], [9.032, 9.292, 19.522], [8.973, 6.803, 20.011], [5.465, 0.336, 18.008], [3.686, 9.165, 23.176], [7.188, 5.385, 21.789], [1.937, 10.312, 23.598], [0.151, 2.708, 19.45], [5.435, 10.312, 23.599], [1.933, 7.87, 23.551], [8.938, 5.058, 23.605], [5.468, 5.583, 18.177], [3.723, 2.937, 19.445], [7.186, 9.164, 23.178], [3.703, 6.888, 18.021], [1.936, 6.5, 22.081], [7.187, 0.132, 21.784], [3.684, 7.91, 21.595], [1.64, 5.687, 16.193], [0.236, 1.16, 18.045], [4.202, 6.954, 14.636], [5.912, 0.779, 15.999], [9.524, 4.161, 15.956], [0.439, 7.098, 16.198], [0.046, 1.461, 14.018], [7.461, 1.558, 15.592], [1.501, 4.97, 13.469], [7.986, 3.344, 15.684], [7.352, 7.748, 16.126], [3.737, 1.63, 17.891], [8.929, 0.605, 16.014], [8.278, 1.634, 13.685], [3.169, 9.777, 13.726], [1.812, 3.982, 19.43], [6.855, 8.086, 13.022], [2.687, 6.826, 12.616], [8.136, 3.88, 12.144], [3.824, 4.348, 17.878], [5.469, 1.528, 19.811], [0.561, 3.193, 12.356], [3.722, 4.483, 13.653]]}, "structure_after_r2SCAN": {"cell_angstrom": [10.5, 10.5, 29.0], "elements": "O Si Si Si O O O Si O O O Si Si O Si O Si Si Si O Si O O Si O O O Si Si O O O O O Si O O Si O O Si O O O O Si O O Si O O O O Si O Si O O O Si Si O O Si O O O O O O O O O O O O O O O Hf O O O Hf O O O Hf O O Hf O Hf O O O O Hf O O O Hf O O Hf O O Hf Hf Hf O O O Hf O Hf O O O O O Hf Hf Hf Hf O O O Hf Hf O O Hf O O O Hf Hf Hf O Hf O O O O Gd O Ti Ti Gd Ti Gd O Gd O O O O O Ti O O O O O O", "tags": "0011110000011011100100011010011000111010011111001101010011111000110111101221211111121212122121112112222112212112212122121212211112221222112122211111111111111111111111", "positions_angstrom": [[3.377, 3.662, 6.073], [4.443, 4.417, 7.056], [7.279, 6.672, 9.189], [3.268, 0.677, 12.493], [7.064, 5.774, 10.533], [0.454, 6.987, 14.094], [4.053, 10.207, 8.521], [3.452, 9.07, 7.518], [10.32, 10.194, 5.886], [0.429, 7.787, 7.169], [9.6, 4.135, 7.384], [2.356, 9.634, 14.679], [4.686, 9.96, 10.012], [0.727, 4.237, 5.429], [4.72, 3.34, 12.838], [4.105, 0.499, 11.113], [10.254, 8.375, 13.538], [1.226, 7.245, 8.518], [0.24, 4.218, 8.503], [9.63, 6.01, 11.239], [5.361, 7.169, 7.001], [0.87, 9.965, 8.341], [9.397, 2.346, 5.395], [9.773, 7.537, 10.668], [0.81, 1.417, 10.079], [4.699, 8.564, 6.614], [7.45, 1.578, 11.181], [9.644, 3.925, 5.797], [10.428, 0.563, 9.016], [0.787, 9.548, 14.068], [9.046, 0.018, 9.778], [4.219, 6.012, 6.934], [7.773, 5.666, 8.028], [6.551, 6.678, 6.009], [0.936, 2.885, 10.778], [4.825, 3.589, 11.214], [10.286, 3.69, 9.921], [0.819, 9.331, 6.841], [3.803, 2.056, 13.175], [2.749, 7.837, 8.356], [1.814, 3.294, 6.275], [8.464, 7.723, 9.671], [1.697, 0.842, 12.402], [8.789, 8.597, 14.166], [6.235, 2.911, 13.271], [4.038, 7.143, 11.467], [6.019, 4.172, 6.664], [0.948, 5.666, 8.614], [7.609, 0.062, 10.606], [6.274, 10.231, 9.733], [9.992, 1.498, 7.763], [10.013, 8.486, 11.949], [1.41, 1.772, 5.865], [3.829, 4.302, 10.147], [2.364, 9.515, 6.39], [7.235, 5.285, 6.519], [4.25, 8.504, 10.591], [2.347, 3.737, 10.584], [0.633, 7.81, 9.888], [7.607, 2.511, 12.488], [8.146, 5.478, 11.734], [4.112, 3.984, 8.581], [5.928, 7.349, 8.529], [10.37, 1.303, 6.181], [5.352, 7.18, 12.46], [7.892, 1.676, 17.661], [1.483, 3.366, 7.873], [7.441, 9.475, 11.822], [2.643, 8.198, 15.363], [7.79, 6.42, 13.003], [3.939, 5.902, 10.395], [8.346, 4.826, 5.402], [2.415, 9.394, 19.039], [4.324, 5.535, 21.527], [0.823, 0.284, 21.524], [9.502, 1.596, 19.624], [7.822, 8.062, 21.337], [7.834, 4.47, 17.83], [9.591, 4.133, 19.709], [4.331, 8.35, 19.192], [6.018, 6.941, 19.675], [10.58, 3.858, 17.469], [6.172, 6.167, 16.042], [0.824, 4.061, 22.913], [6.052, 4.136, 19.519], [9.572, 2.767, 23.284], [7.886, 6.923, 17.997], [2.573, 1.397, 21.807], [6.096, 9.472, 19.404], [6.072, 8.019, 23.292], [4.324, 4.059, 22.91], [4.413, 9.7, 17.588], [6.075, 1.396, 21.807], [6.158, 8.379, 14.552], [9.658, 6.074, 16.131], [2.626, 1.624, 19.636], [4.322, 2.808, 21.323], [9.501, 0.366, 17.851], [7.791, 9.539, 17.5], [2.577, 5.207, 23.344], [4.323, 0.281, 21.521], [9.573, 6.653, 21.824], [2.572, 2.767, 23.277], [0.668, 3.676, 14.744], [2.818, 5.651, 17.959], [9.574, 10.464, 23.341], [0.824, 5.537, 21.531], [7.811, 8.409, 19.31], [0.822, 9.316, 22.919], [2.763, 0.459, 17.743], [2.638, 6.921, 19.682], [6.073, 2.766, 23.279], [0.816, 2.812, 21.326], [9.479, 5.56, 18.326], [6.074, 5.206, 23.342], [0.815, 8.165, 19.174], [0.814, 8.063, 21.338], [9.57, 8.02, 23.299], [2.272, 0.366, 15.724], [7.822, 2.81, 21.324], [0.888, 6.461, 17.952], [9.573, 1.4, 21.809], [7.785, 3.021, 19.257], [6.075, 6.648, 21.82], [7.825, 4.059, 22.912], [10.909, 8.654, 17.039], [9.665, 9.419, 19.29], [9.616, 6.957, 19.774], [6.045, 0.412, 17.817], [4.323, 9.315, 22.916], [7.825, 5.535, 21.529], [2.574, 10.462, 23.338], [0.754, 2.825, 19.208], [6.072, 10.462, 23.338], [2.57, 8.02, 23.291], [9.575, 5.208, 23.345], [6.087, 5.626, 18.011], [4.321, 3.028, 19.198], [7.823, 9.314, 22.918], [4.323, 6.991, 17.728], [2.573, 6.649, 21.821], [7.824, 0.282, 21.524], [4.321, 8.06, 21.335], [2.311, 5.818, 15.943], [0.836, 1.24, 17.868], [4.49, 6.761, 14.711], [6.386, 0.783, 15.818], [9.857, 4.222, 15.819], [0.986, 7.197, 16.009], [0.337, 1.549, 13.922], [7.91, 1.62, 15.452], [1.74, 5.047, 13.234], [8.302, 3.432, 15.44], [7.801, 7.726, 15.938], [4.346, 1.715, 17.671], [9.502, 0.77, 15.812], [8.531, 1.653, 13.528], [3.481, 9.901, 13.525], [2.396, 4.077, 19.149], [6.963, 8.12, 12.979], [2.819, 6.911, 12.51], [8.271, 3.926, 12.076], [4.42, 4.443, 17.683], [6.092, 1.633, 19.587], [0.615, 3.207, 12.317], [4.011, 4.61, 13.584]]}, "run_times": ["melt and quench of 2 cells with the learned potential PET-MAD, 64 runs (166 atoms): 3,699 to 5,642 s each on 4 vCPUs (AMD EPYC).", "r²SCAN relaxation in VASP, 128 runs (166 atoms): 1,316 to 18,866 s each on 16 vCPUs (AMD EPYC, Intel Xeon).", "HSE06 single point in VASP, 4 runs (166 atoms): 1,279 to 2,992 s each on 16 vCPUs (AMD EPYC, Intel Xeon)."]}